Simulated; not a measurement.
{"series": "Ions by the loss of OMe from Ge(OMe)ₙ, in the gas", "what_changes": "the number of OMe ligands, n", "about": "These values are gathered from the members' own records, and the series may have further members that aren't given here. A pair of members is compared in the methods that have both. The methods disagree on it if two put it in opposite orders, each by more than any stated margin, and it's otherwise too close to tell if one is within that margin. Signs are counted likewise. A percentage is null where the mean size is within the margin. Agreement between methods doesn't show that they're right.", "quantities": [{"quantity": "the threshold at 0 K of dissociative attachment, with the electron on what is lost, in eV", "methods_and_checks": ["A threshold is the least energy that an electron has to bring for the parts at rest, with no barrier or resonance calculated, and a negative one means that the step gives out energy. Single points in PySCF, in a triple-zeta basis with diffuse functions (quadruple zeta for CCSD(T)), on ωB97X-D3(BJ) structures, with a shared spin–orbit shift and, unless the value is vertical, zero-point energy. A member may never have been made. Each ion has the lowest form that any start reached. Other isomers weren't searched for, and may lie lower. Thresholds of attachment aren't checked against measurements."], "members": [{"member": "e⁻ + Ge(OMe) → Ge + OCH3⁻", "note": "One determinant may give only part of the spin–orbit lowering of the free Ge, so thresholds that produce it may be too high.", "ωB97M-V": 2.16, "PBE0-D3(BJ)": 2.17, "r²SCAN-D4": 2.21, "B2GP-PLYP-D3(BJ)": 2.24, "CCSD(T)": 2.16}, {"member": "e⁻ + Ge(OMe)2 → Ge(OMe) + OCH3⁻", "ωB97M-V": 2.45, "PBE0-D3(BJ)": 2.39, "r²SCAN-D4": 2.39, "B2GP-PLYP-D3(BJ)": 2.5, "CCSD(T)": 2.5}, {"member": "e⁻ + Ge(OMe)3 → Ge(OMe)2 + OCH3⁻", "ωB97M-V": -0.08, "PBE0-D3(BJ)": 0.06, "r²SCAN-D4": 0.12, "B2GP-PLYP-D3(BJ)": 0.02, "CCSD(T)": 0.01}, {"member": "e⁻ + Ge(OMe)4 → Ge(OMe)3 + OCH3⁻", "ωB97M-V": 2.34, "PBE0-D3(BJ)": 2.24, "r²SCAN-D4": 2.13, "B2GP-PLYP-D3(BJ)": 2.42, "CCSD(T)": 2.53}], "agreement": {"margin": 0.05, "all methods": {"on_each_member's_sign": {"agree": 3, "disagree": 1}, "on_each_pair's_order": {"agree": 4, "disagree": 1, "too_close_to_tell": 1}}, "PBE0-D3(BJ) against ωB97M-V": {"on_each_member's_sign": {"agree": 3, "disagree": 1}, "on_each_pair's_order": {"agree": 6, "disagree": 0}, "mean_difference": -0.0025, "mean_absolute_difference_as_percent_of_the_mean_size": 4.4, "mean_absolute_difference_in_changes_between_members_as_percent_of_their_mean_size": 10.2}, "r²SCAN-D4 against ωB97M-V": {"on_each_member's_sign": {"agree": 3, "disagree": 1}, "on_each_pair's_order": {"agree": 5, "disagree": 1}, "mean_difference": -0.005, "mean_absolute_difference_as_percent_of_the_mean_size": 7.4, "mean_absolute_difference_in_changes_between_members_as_percent_of_their_mean_size": 17.2}, "B2GP-PLYP-D3(BJ) against ωB97M-V": {"on_each_member's_sign": {"agree": 3, "disagree": 0, "too_close_to_tell": 1}, "on_each_pair's_order": {"agree": 6, "disagree": 0}, "mean_difference": 0.0775, "mean_absolute_difference_as_percent_of_the_mean_size": 4.4, "mean_absolute_difference_in_changes_between_members_as_percent_of_their_mean_size": 1.9}, "CCSD(T) against ωB97M-V": {"on_each_member's_sign": {"agree": 3, "disagree": 0, "too_close_to_tell": 1}, "on_each_pair's_order": {"agree": 5, "disagree": 0, "too_close_to_tell": 1}, "mean_difference": 0.0825, "mean_absolute_difference_as_percent_of_the_mean_size": 4.7, "mean_absolute_difference_in_changes_between_members_as_percent_of_their_mean_size": 7.9}}}, {"quantity": "the threshold at 0 K of dissociative ionisation, in eV", "methods_and_checks": ["A threshold is the least energy that an electron has to bring for the parts at rest, with no barrier or resonance calculated, and a negative one means that the step gives out energy. Single points in PySCF, in a triple-zeta basis with diffuse functions (quadruple zeta for CCSD(T)), on ωB97X-D3(BJ) structures, with a shared spin–orbit shift and, unless the value is vertical, zero-point energy. A member may never have been made. Each ion has the lowest form that any start reached. Other isomers weren't searched for, and may lie lower. The check that follows covers only the members that are marked as within it. On 16 measured thresholds of dissociative ionisation (of halomethanes, three hydrides and three carbonyls), ωB97M-V is off by a mean of 0.25 eV (2.1%), which passes the limit of 3% that was set beforehand, as do its trends."], "members": [{"member": "e⁻ + Ge(OMe) → Ge⁺ + OCH3 + 2 e⁻", "ωB97M-V": 11.28, "PBE0-D3(BJ)": 11.37, "r²SCAN-D4": 11.55, "B2GP-PLYP-D3(BJ)": 11.46, "CCSD(T)": 11.5}, {"member": "e⁻ + Ge(OMe)2 → Ge(OMe)⁺ + OCH3 + 2 e⁻", "ωB97M-V": 10.32, "PBE0-D3(BJ)": 10.3, "r²SCAN-D4": 10.34, "B2GP-PLYP-D3(BJ)": 10.41, "CCSD(T)": 10.5}, {"member": "e⁻ + Ge(OMe)3 → Ge(OMe)2⁺ (rearranged) + OCH3 + 2 e⁻", "note": "Ge(OMe)2⁺ has 1 stretched or broken C–H bond (2.29 Å) and 1 new O–H contact at a bonding distance (0.98 Å). So this value isn't comparable with an intact ion's.", "ωB97M-V": 10.26, "PBE0-D3(BJ)": 10.23, "r²SCAN-D4": 10.33, "B2GP-PLYP-D3(BJ)": 10.43, "CCSD(T)": 10.56}, {"member": "e⁻ + Ge(OMe)4 → Ge(OMe)3⁺ + OCH3 + 2 e⁻", "ωB97M-V": 10.89, "PBE0-D3(BJ)": 10.74, "r²SCAN-D4": 10.71, "B2GP-PLYP-D3(BJ)": 10.89, "CCSD(T)": 11.03}], "agreement": {"margin": 0.05, "all methods": {"on_each_member's_sign": {"agree": 4, "disagree": 0}, "on_each_pair's_order": {"agree": 5, "disagree": 1}}, "PBE0-D3(BJ) against ωB97M-V": {"on_each_member's_sign": {"agree": 4, "disagree": 0}, "on_each_pair's_order": {"agree": 6, "disagree": 0}, "mean_difference": -0.0275, "mean_absolute_difference_as_percent_of_the_mean_size": 0.7, "mean_absolute_difference_in_changes_between_members_as_percent_of_their_mean_size": 20.1}, "r²SCAN-D4 against ωB97M-V": {"on_each_member's_sign": {"agree": 4, "disagree": 0}, "on_each_pair's_order": {"agree": 5, "disagree": 0, "too_close_to_tell": 1}, "mean_difference": 0.045, "mean_absolute_difference_as_percent_of_the_mean_size": 1.3, "mean_absolute_difference_in_changes_between_members_as_percent_of_their_mean_size": 38.6}, "B2GP-PLYP-D3(BJ) against ωB97M-V": {"on_each_member's_sign": {"agree": 4, "disagree": 0}, "on_each_pair's_order": {"agree": 5, "disagree": 0, "too_close_to_tell": 1}, "mean_difference": 0.11, "mean_absolute_difference_as_percent_of_the_mean_size": 1.0, "mean_absolute_difference_in_changes_between_members_as_percent_of_their_mean_size": 17.1}, "CCSD(T) against ωB97M-V": {"on_each_member's_sign": {"agree": 4, "disagree": 0}, "on_each_pair's_order": {"agree": 5, "disagree": 1}, "mean_difference": 0.21, "mean_absolute_difference_as_percent_of_the_mean_size": 2.0, "mean_absolute_difference_in_changes_between_members_as_percent_of_their_mean_size": 14.3}}}, {"quantity": "the threshold at 0 K of dissociative attachment, with the electron on what remains, in eV", "methods_and_checks": ["A threshold is the least energy that an electron has to bring for the parts at rest, with no barrier or resonance calculated, and a negative one means that the step gives out energy. Single points in PySCF, in a triple-zeta basis with diffuse functions (quadruple zeta for CCSD(T)), on ωB97X-D3(BJ) structures, with a shared spin–orbit shift and, unless the value is vertical, zero-point energy. A member may never have been made. Each ion has the lowest form that any start reached. Other isomers weren't searched for, and may lie lower. Thresholds of attachment aren't checked against measurements."], "members": [{"member": "e⁻ + Ge(OMe) → Ge⁻ + OCH3", "ωB97M-V": 2.46, "PBE0-D3(BJ)": 2.23, "r²SCAN-D4": 2.16, "B2GP-PLYP-D3(BJ)": 2.58, "CCSD(T)": 2.43}, {"member": "e⁻ + Ge(OMe)2 → Ge(OMe)⁻ + OCH3", "ωB97M-V": 3.3, "PBE0-D3(BJ)": 3.01, "r²SCAN-D4": 2.96, "B2GP-PLYP-D3(BJ)": 3.39, "CCSD(T)": 3.35}, {"member": "e⁻ + Ge(OMe)3 → Ge(OMe)2⁻ + OCH3", "ωB97M-V": 1.19, "PBE0-D3(BJ)": 1.13, "r²SCAN-D4": 1.16, "B2GP-PLYP-D3(BJ)": 1.35, "CCSD(T)": 1.34}, {"member": "e⁻ + Ge(OMe)4 → Ge(OMe)3⁻ + OCH3", "ωB97M-V": 1.19, "PBE0-D3(BJ)": 1.18, "r²SCAN-D4": 1.11, "B2GP-PLYP-D3(BJ)": 1.44, "CCSD(T)": 1.5}], "agreement": {"margin": 0.05, "all methods": {"on_each_member's_sign": {"agree": 4, "disagree": 0}, "on_each_pair's_order": {"agree": 5, "disagree": 0, "too_close_to_tell": 1}}, "PBE0-D3(BJ) against ωB97M-V": {"on_each_member's_sign": {"agree": 4, "disagree": 0}, "on_each_pair's_order": {"agree": 5, "disagree": 0, "too_close_to_tell": 1}, "mean_difference": -0.148, "mean_absolute_difference_as_percent_of_the_mean_size": 7.2, "mean_absolute_difference_in_changes_between_members_as_percent_of_their_mean_size": 13.3}, "r²SCAN-D4 against ωB97M-V": {"on_each_member's_sign": {"agree": 4, "disagree": 0}, "on_each_pair's_order": {"agree": 5, "disagree": 0, "too_close_to_tell": 1}, "mean_difference": -0.187, "mean_absolute_difference_as_percent_of_the_mean_size": 9.2, "mean_absolute_difference_in_changes_between_members_as_percent_of_their_mean_size": 15.1}, "B2GP-PLYP-D3(BJ) against ωB97M-V": {"on_each_member's_sign": {"agree": 4, "disagree": 0}, "on_each_pair's_order": {"agree": 5, "disagree": 0, "too_close_to_tell": 1}, "mean_difference": 0.155, "mean_absolute_difference_as_percent_of_the_mean_size": 7.6, "mean_absolute_difference_in_changes_between_members_as_percent_of_their_mean_size": 6.8}, "CCSD(T) against ωB97M-V": {"on_each_member's_sign": {"agree": 4, "disagree": 0}, "on_each_pair's_order": {"agree": 5, "disagree": 0, "too_close_to_tell": 1}, "mean_difference": 0.12, "mean_absolute_difference_as_percent_of_the_mean_size": 6.6, "mean_absolute_difference_in_changes_between_members_as_percent_of_their_mean_size": 14.7}}}]}